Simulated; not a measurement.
{"formula": "ZnSnSb2", "space_group": "P-4m2", "property": "Mössbauer parameters", "of": {"nucleus": "121Sb"}, "method": {"name": "r²SCAN+rVV10", "program": "dft", "known_error": "In our tests its isomer shifts missed 16 measured ones by 0.5 mm/s on average, and its quadrupole couplings missed 83 measured ones of various elements, three of them Sb's, by 10% in the median."}, "notes": ["The parameters are for atoms at rest. Velocities are for the γ ray of 37.13 keV. The coupling is eQVzz, for the ground level's tabulated quadrupole moment Q of −543 mb (Stone, IAEA, INDC(NDS)-0833, 2021).", "The isomer shift is against InSb, from the density at the nucleus by a straight line that is fitted to the measured shifts of 16 sites. In our tests that line put InSb itself at +0.47 mm/s, and not at zero. How well it ranks similar crystals hasn't been tested.", "Spin–orbit coupling is left out, which can move the gradients at and beside Sn and Sb. In our tests it moved some heavy elements' by next to nothing, and Bi's in Bi₂Se₃ by over half."], "caution": "The crystal's structure or ground state is in some doubt; see the notes after the results.", "values": {"sites": {"Sb": {"isomer_shift_mm_per_s": 0.06, "quadrupole_coupling_mm_per_s": 11.92, "Vzz_1e21_V_per_m2": -27.2, "asymmetry": 0.56, "Vzz_axis": "at right angles to c"}}}, "structure": {"cell": {"a": 4.46, "c": 6.243}, "sites": [["Zn", "1a", 0, 0, 0], ["Sn", "1c", 0.5, 0.5, 0.5], ["Sb", "2g", 0, 0.5, 0.2222]], "relaxed_in": "r²SCAN+rVV10", "starting_structure": "a calculated one from the Materials Project"}, "ground_state": {"method": "r²SCAN+rVV10", "program": "dft", "energy_above_hull_meV_per_atom": 0, "magnetic_order": "none"}, "notes_on_the_results": {"notes": ["By Löwdin's projections, Sb's valence shell holds 1.70 s and 3.82 p electrons, of which the p orbital along the axis of Vzz holds 1.55 electrons, and the two across it 1.13 each on average. These counts move charge from anions to cations, so they compare only between sites with like neighbours, and to about 0.03 electron. In our tests such counts followed large changes of a gradient, but not always those of about 10%. In a few test crystals an s electron was worth about −19 mm/s of shift, and a p electron +1.", "The remaining notes are on the crystal's structure and ground state.", "The ground state's bands, in r²SCAN+rVV10, touch or overlap only slightly, and that functional can close a real gap."]}, "run_times": {"this_property": ["r²SCAN+rVV10 single point with electric field gradients, 2 runs (4 atoms): 12 s (3,042 k-points) and 24 s (8,100 k-points) on 16 vCPUs (AMD EPYC).", "r²SCAN+rVV10 single point (4 atoms, 1,694 k-points): 36 s on 4 vCPUs (AMD EPYC).", "Together these used 12 vCPU-minutes."]}}